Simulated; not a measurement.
{"formula": "La2Ce2O7", "space_group": "Fd-3m", "property": "refractive index and optical absorption", "method": {"name": "r²SCAN by independent particles, moved to HSE06's gap, without excitons, local fields, phonons or spin–orbit coupling", "program": "dft", "known_error": "In our tests on 54 crystals with direct gaps over 1.2 eV, it missed the refractive index measured below the gap by 3% on average, while Abbe numbers were about a quarter too high, and absorption near the edge was often only half the measured."}, "notes": ["The onsets share the error of HSE06's gap. In our three tests on gaps that end in an empty f level, HSE06 without spin–orbit coupling lay 0 to 1.1 eV above the measured optical gap.", "Coordinates of k are in the reciprocal axes of the conventional cell.", "The remaining notes are on the crystal's structure and ground state.", "The gap in r²SCAN is typically 20 to 30% too narrow, by our tests."], "caution": "Some of these results are doubtful; see the notes after them.", "values": {"refractive_index_at_long_wavelengths": 2.09, "electronic_permittivity": 4.37, "refractive_index_at_589_nm": 2.15, "abbe_number": 25, "onset_of_direct_absorption_at_1_per_μm_eV": 4.19, "onset_above_band_gap_eV": 0.18, "onset_of_direct_absorption_at_10_per_μm_eV": 4.39, "direct_absorption_at_589_nm_per_μm": 0, "efficiency_of_an_ideal_solar_cell_0.5_μm_thick_by_direct_absorption_percent": 0.0}, "structure": {"origin_choice": 2, "cell": {"a": 11.188}, "sites": [["La", "16c", 0, 0, 0], ["Ce", "16d", 0.5, 0.5, 0.5], ["O", "8a", 0.125, 0.125, 0.125], ["O", "48f", 0.4058, 0.125, 0.125]], "relaxed_in": "r²SCAN", "starting_structure": "a calculated one from the Materials Project"}, "ground_state": {"method": "r²SCAN", "program": "dft", "energy_above_hull_meV_per_atom": 15, "magnetic_order": "none"}, "notes_on_the_results": {"notes": ["Every transition is moved up by 1.49 eV, which makes the least direct gap 4.02 eV, as in HSE06. That is also its band gap, to within 0.02 eV.", "The transition across r²SCAN's least direct gap, at a point near k = (0.89, 0, 0), is forbidden or nearly so: its Kane energy 2|p|²/m is under 0.01 eV. The first transition at that point whose mean Kane energy is 1 eV or more lies 1.89 eV higher.", "Up to 11 eV, the mean ε₂, smoothed by 0.1 eV, has peaks of 4.2 at 5.9 eV, 3.4 at 8.1 eV and 6.4 at 10.0 eV.", "r²SCAN misplaces the f levels of La and Ce, so the transitions from or to them are unreliable.", "Spin–orbit coupling, which is left out, narrows the band gap by 0.07 eV, and may move the onsets by as much."]}, "run_times": {"this_property": ["HSE06 single point with band energies (22 atoms, 3×3×3 k-mesh, bands at 4 k-points): 2.3 min on 16 vCPUs (Intel Xeon).", "r²SCAN single point with independent-particle optics (22 atoms, 4×4×4 k-mesh, 256 bands, k·p interpolation between the k-points): 2.2 min on 4 vCPUs (Intel Xeon).", "r²SCAN single point with independent-particle optics (22 atoms, 4×4×4 k-mesh, 1 k-point for the optics, 133 empty bands): 51 s on 4 vCPUs (Intel Xeon).", "Together these used 49 vCPU-minutes."]}}